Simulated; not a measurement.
{"formula": "YNiBi", "space_group": "P6_3mc", "property": "plasma frequency and Fermi velocity", "method": {"name": "r²SCAN", "program": "The DFT code and BoltzTraP2 26.3.1", "known_error": "In our tests on 28 metals, its plasma frequencies missed the measured ones by 13% in the median and were mostly too high, most of all in the magnets Fe and FeSn, at 1.7 and 2.6 times the measured."}, "notes": ["BoltzTraP2 interpolated the bands from 2093 irreducible k-points. The sums over the Fermi surface are at 300 K, without spin–orbit coupling. The plasma frequency is Drude's, unscreened. All electrons are taken to have one mean free path λ, which isn't calculated. Correlations that make electrons heavier are left out."], "caution": "Some of these results are doubtful; see the notes after them.", "values": {"plasma_frequency_eV": 1.05, "rms_fermi_velocity_1e5_m_per_s": 3.15, "resistivity_times_mean_free_path_1e-16_ohm_m2": 210, "lowest_plasma_frequency_eV": 0.75, "highest_plasma_frequency_eV": 1.16, "resistivity_times_mean_free_path_along_best_axis_1e-16_ohm_m2": 197, "resistivity_times_mean_free_path_along_worst_axis_1e-16_ohm_m2": 239}, "structure": {"cell": {"a": 4.492, "c": 7.476}, "sites": [["Y", "2a", 0, 0, 0], ["Ni", "2b", "1/3", "2/3", 0.1462], ["Bi", "2b", "1/3", "2/3", 0.7606]], "relaxed_in": "r²SCAN", "starting_structure": "a calculated one from the Open Quantum Materials Database"}, "ground_state": {"method": "r²SCAN", "program": "dft", "energy_above_hull_meV_per_atom": 99, "magnetic_order": "none"}, "notes_on_the_results": {"notes": ["The plasma frequency is 1.16 eV in the ab plane and 0.75 along c, with a root mean square of 1.05. On their own k-mesh, these sums have 0.092 states per eV and atom at the Fermi level.", "The resistivity times λ is 197 × 10⁻¹⁶ Ω m² in the ab plane and 239 along c, with a harmonic mean of 210.", "In this method it has few carriers, whose number rests on a slight overlap of the bands, so these figures are only rough.", "The remaining notes are on the crystal's structure and ground state.", "The crystal lies 99 meV per atom above another structure of this formula, one from the Materials Project in space group F-43m."]}, "run_times": {"this_property": ["r²SCAN single point with band energies, 2 runs (6 atoms, 486 k-points): 27 s (bands at 64 k-points) and 37 s (bands at 135 k-points) on 4 vCPUs (Intel Xeon).", "r²SCAN single point with band energies, 7 runs (6 atoms, 486 k-points): from 15 s (bands at 320 k-points) to 47 s (bands at 2,093 k-points) on 16 vCPUs (Intel Xeon), summing to 2.7 min.", "BoltzTraP2, band interpolation and Boltzmann transport, 5 runs (6 atoms, 3 bands): from 2 s (64 irreducible k-points) to 30 s (2,093 irreducible k-points) on 4 vCPUs (AMD EPYC), summing to 42 s.", "Together these used 50 vCPU-minutes."]}}